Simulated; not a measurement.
{"formula": "Mn3Se4", "space_group": "P-1", "property": "surface energy and work function", "of": {"face": "(0 1 1)", "termination": "Se, with Mn at 0.29 Å beneath it as cut"}, "method": {"name": "r²SCAN on a slab", "program": "dft", "known_error": "In our r²SCAN tests on four faces of Fe and Ni, work functions were 0.25 to 1.0 eV too low, and Fe's mean surface energy matched measurement; other magnets' are untested."}, "notes": ["The slab was started in the crystal's magnetic order, and no other was tried at the face.", "The surface stress is rough: in our test on one face of a metal, it went from 0.8 to 1.9 N/m with the mesh and the thickness.", "The moments are sizes, for each element's outermost atoms, however deep those lie. Each is within a sphere whose radius is about 0.4 of its atom's shortest bond, so a change in that bond at the face changes the value by that alone.", "The cut breaks 7.3 Mn–Se (2.52 Å) bonds per nm², for the two new faces together.", "The slab is bare and stoichiometric. A learned potential (PET-OMat) chose its cut and starting positions, from which r²SCAN relaxed it. A reconstruction may have been missed, and no other thickness was tried.", "The remaining notes are on the crystal's structure and ground state.", "r²SCAN can give a metal moments that are too large, or that the real one lacks, and can choose the wrong order.", "r²SCAN's large moments on Mn made several metals' volumes over 5% too large in our tests."], "caution": "The crystal's structure or ground state is in some doubt; see the notes after the results.", "values": {"surface_energy_J_per_m2": 0.4, "work_function_eV": 5.43, "tensile_surface_stress_averaged_over_directions_N_per_m": 1.2, "outer_atoms_move_out_from_slab_middle_A": {"Se": 0.02}, "moment_within_spheres_of_topmost_atoms_μB": {"Mn": 3.94}, "their_moment_within_spheres_in_the_crystal_μB": {"Mn": 3.83}}, "structure": {"cell": {"a": 3.88, "b": 6.433, "c": 6.755, "alpha": 64.99, "beta": 76.11, "gamma": 84.29}, "sites": [["Mn", "1a", 0, 0, 0], ["Mn", "2i", 0.3147, 0.2932, 0.4634], ["Se", "2i", 0.1086, 0.4485, 0.7535], ["Se", "2i", 0.3885, 0.0325, 0.2634]], "relaxed_in": "r²SCAN", "starting_structure": "a calculated one from the Open Quantum Materials Database", "slab": {"atoms": 28, "thickness_A": 10.9, "surface_cell": {"a": 7.6, "b": 7.76, "gamma": 112.4}}}, "ground_state": {"method": "r²SCAN", "program": "dft", "energy_above_hull_meV_per_atom": 24, "magnetic_order": "antiferromagnetic", "kind_of_order_is_decided_in_this_method": false}, "notes_on_the_results": {"notes": ["The remaining notes are on the crystal's structure and ground state.", "The crystal's relaxation began in space group C2/m with 7 atoms in the primitive cell, and didn't keep that symmetry.", "The magnetic order is undecided, since the lowest states are too close to rank with confidence.", "Against the structure on which the magnetic orders were first compared, the lowest one's relaxation strains the crystal by up to 9.0% and shifts atoms by up to 0.18 Å.", "The ground state's bands, in r²SCAN, touch or overlap only slightly, and that functional can close a real gap."]}, "run_times": {"this_property": ["The learned potential PET-OMat, first guess at the structure, which DFT may not use (14 atoms): 7 s on 4 vCPUs (AMD EPYC).", "The learned potential PET-OMat, screening and relaxations of candidate slabs, 3 runs (at most 96 atoms): from 51 s (1 face) to 3.6 min (15 faces) on 16 vCPUs (AMD EPYC), summing to 5.5 min.", "r²SCAN relaxation in a fixed cell, 3 runs (spin-polarised, cell with vacuum): from 40 s (28 atoms, 25 k-points, 7 steps) to 7.1 min (42 atoms, 18 k-points, 13 steps) on 16 vCPUs, summing to 8.9 min.", "r²SCAN single point, 6 runs (spin-polarised): from 53 s (28 atoms, 56 k-points, cell with vacuum) to 4.8 min (42 atoms, 45 k-points, cell with vacuum) on 16 vCPUs, summing to 17 min.", "Together these used 8.3 vCPU-hours.", "These runs were for 3 cuts of its faces together."]}}